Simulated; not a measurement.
{"formula": "La2Pd5Ga3", "space_group": "Ibam", "property": "electric field gradients and quadrupole couplings", "method": {"name": "r²SCAN", "program": "our DFT code", "known_error": "In our tests on 74 crystals, 83 quadrupole couplings of various elements lay typically 10% from the measured ones, and within 25% four times in five, though small ones can be far off."}, "notes": ["The gradients are for atoms at rest. Vzz is the tensor's principal value of largest size. A coupling is the size of eQVzz/h, for the isotope's tabulated quadrupole moment Q (Stone, IAEA, INDC(NDS)-0833, 2021). A site's number counts its element's sites in the structure's order."], "caution": "Some of these results are doubtful; see the notes after them.", "values": {"sites": {"La": {"Vzz_1e21_V_per_m2": 2.4, "asymmetry": 0.44, "isotope": "139La", "quadrupole_coupling_size_MHz": 12.0, "highest_NQR_line_MHz": 2.52}, "Pd1": {"Vzz_1e21_V_per_m2": 9.28, "asymmetry": 0.59, "isotope": "105Pd", "quadrupole_coupling_size_MHz": 148, "highest_NQR_line_MHz": 41.9}, "Pd2": {"Vzz_1e21_V_per_m2": -4.17, "asymmetry": 0.55, "isotope": "105Pd", "quadrupole_coupling_size_MHz": 66.5, "highest_NQR_line_MHz": 19.0}, "Pd3": {"Vzz_1e21_V_per_m2": -10.1, "asymmetry": 0.79, "isotope": "105Pd", "quadrupole_coupling_size_MHz": 161, "highest_NQR_line_MHz": 44.1}, "Ga1": {"Vzz_1e21_V_per_m2": 7.33, "asymmetry": 0.13, "Vzz_axis": "along c", "isotope": "69Ga", "quadrupole_coupling_size_MHz": 30.3, "highest_NQR_line_MHz": 15.2}, "Ga2": {"Vzz_1e21_V_per_m2": 3.39, "asymmetry": 0.91, "Vzz_axis": "along c", "isotope": "69Ga", "quadrupole_coupling_size_MHz": 14.0, "highest_NQR_line_MHz": 7.92}}}, "structure": {"cell": {"a": 10.822, "b": 11.989, "c": 5.97}, "sites": [["La", "8j", 0.228, 0.1338, 0], ["Pd", "4a", 0, 0, 0.25], ["Pd", "8g", 0, 0.2838, 0.25], ["Pd", "8j", 0.1733, 0.4026, 0], ["Ga", "4b", 0.5, 0, 0.25], ["Ga", "8j", 0.0997, 0.8578, 0]], "relaxed_in": "r²SCAN", "starting_structure": "a calculated one from the Alexandria database"}, "ground_state": {"method": "r²SCAN", "program": "our DFT code", "energy_above_hull_meV_per_atom": 21, "magnetic_order": "none"}, "notes_on_the_results": {"notes": ["By Löwdin's projections, Ga1's p orbital along the axis of Vzz holds 0.62 electrons, and the two across it 0.79 each on average; Ga2's p orbital along the axis of Vzz holds 0.70 electrons, and the two across it 0.80 each on average. These counts move charge from anions to cations, so they compare only between sites with like neighbours, and to about 0.03 electron. In our tests an imbalance of under 0.2 electron followed the gradient poorly.", "The gradient at Pd1, Pd2 and Pd3 is what is left of large parts that cancel. In our repeats of gradients over 0.3 × 10²¹ V/m² that passed our other checks, our DFT code's and VASP's sizes differed by over a quarter at 3 of 36 sites of Pd and 12 of 55 of Pt.", "At La, Pd1, Pd2 and Pd3, a coarser mesh of k-points may change the gradient by up to a quarter, or by 0.04 × 10²¹ V/m² where it is small.", "Where the asymmetry is near 1, Vzz's sign and axis say little."]}, "run_times": {"this_property": ["Our DFT code, r²SCAN single point with electric field gradients, 2 runs (20 atoms): 25 s (288 k-points) and 34 s (540 k-points) on 16 vCPUs.", "Our DFT code, r²SCAN single point (20 atoms, 288 k-points): 32 s on 16 vCPUs (AMD EPYC).", "Together these used 24 vCPU-minutes."]}}